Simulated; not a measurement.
{"formula": "K3YbV2O8", "space_group": "P-3m1", "property": "lattice thermal conductivity", "of": {"temperature_K": 300}, "method": {"name": "the phonons' Boltzmann equation by relaxation times, with three-phonon and isotope scattering but none by spins, and wave-like tunnelling between branches, on forces from r²SCAN", "program": "The DFT code and phono3py 4.13, with our own scripts for the force constants", "known_error": "In our tests near 300 K, some in PBEsol, crystals that were too anharmonic for this method or had imaginary modes came out at 0.3 to 4 times the measured value."}, "notes": ["The crystal is taken as perfectly ordered, and any mixing of its elements on one kind of site, as in a solid solution, would usually lower the conductivity, and greatly if their masses differ widely.", "The forces are those of the ferromagnetic state that was calculated, at 0 K. Heat that the spins carry is left out, and so is their scattering of phonons. That scattering would lower the lattice's part, above all where the spins are disordered. In our test at 300 K, MnF₂, MnO and MnTe, and NiO and Fe₂O₃ with a U, came out at 0.7 to 1.4 times their measured conductivities, but Cr₂O₃ at 3.4 times.", "An element's sites are numbered in the order in which the structure lists them.", "The values leave out spin–orbit coupling.", "The remaining notes are on the crystal's structure and ground state.", "r²SCAN binds trivalent Yb too weakly, by about 0.6 eV for each Yb atom beyond its usual error, and divalent YbCl₂ by 0.4, in our tests against measurement. It also puts Yb's filled 4f levels too high, which narrows the gap of a compound of divalent Yb or closes it.", "Beside the open 4f shell of trivalent Ce, Eu or Yb, the gap in r²SCAN usually opens at the 4f levels, and was 4 to 8 times too narrow in our tests on five oxides.", "r²SCAN can choose the wrong magnetic order, or give one to a crystal that really has none."], "caution": "Some of these results are doubtful; see the notes after them.", "values": {"conductivity_W_per_m_K": null}, "structure": {"cell": {"a": 5.884, "c": 7.486}, "sites": [["K", "1a", 0, 0, 0], ["K", "2d", "1/3", "2/3", 0.3182], ["Yb", "1b", 0, 0, 0.5], ["V", "2d", "1/3", "2/3", 0.7575], ["O", "2d", "1/3", "2/3", 0.9772], ["O", "6i", 0.1741, 0.8259, 0.6755]], "relaxed_in": "r²SCAN", "starting_structure": "a calculated one from the Materials Project"}, "ground_state": {"method": "r²SCAN", "program": "dft", "energy_above_hull_meV_per_atom": 0, "magnetic_order": "ferromagnetic", "kind_of_order_is_decided_in_this_method": false}, "notes_on_the_results": {"notes": ["The conductivity isn't settled, since the fitted force constants give imaginary phonons, among them one of 50i cm⁻¹ at A (in the Brillouin zone of P-3m1), with 66% of its kinetic energy on O (46% on O2 and 19% on O1) and 30% on K (27% on K1), so the crystal is probably unstable at 0 K in this method.", "With the imaginary modes simply left out, phono3py gives 0.96 W/(m K) at 300 K, as a mean over directions, with principal values from 0.90 to 1.1. That is by relaxation times and tunnelling, and without four-phonon scattering. It may be far off, and counts as no value. In our test in DFT, five real crystals with modes of up to 110i cm⁻¹ came out at 0.3 to 1.9 times their measured conductivities.", "Its harmonic spectrum, by frozen waves, isn't settled, since in the runs for the forces the crystal didn't keep the energy or the gap with which it relaxed. So its stability isn't known, and the same may have spoilt the numbers here.", "The remaining notes are on the crystal's structure and ground state.", "The magnetic order is undecided, since the runs disagree on how the lowest states rank.", "The magnetic order is in doubt, since the runs that ranked the orders may have filled the orbitals differently.", "An earlier run with moments ended about 22 meV per atom below the ground state that is given, in a state of the electrons that the final runs didn't find again. So the crystal's energy is probably too high by about that, and the differences between its magnetic orders are in doubt."]}, "run_times": {"this_property": ["Drawing of randomly displaced supercells: 2 s on 4 vCPUs (Intel Xeon).", "r²SCAN single point, 90 runs (spin-polarised): from 23 s (42 atoms, 9 k-points) to 2.0 min (70 atoms, 18 k-points) on 16 vCPUs (AMD EPYC), summing to 75 min.", "PBEsol+U single point, 5 runs (14 atoms, spin-polarised): from 9 s (36 k-points, light settings) to 44 s (240 k-points) on 4 vCPUs (AMD EPYC), summing to 92 s.", "PBEsol+U search for the lowest filling of the orbitals, 2 runs (14 atoms, 18 k-points, spin-polarised, light settings): 9 to 36 s each on 4 vCPUs (AMD EPYC).", "PBEsol+U relaxation (14 atoms, 48 k-points, spin-polarised, 6 steps): 49 s on 4 vCPUs (AMD EPYC).", "PBEsol+U single point with band energies (14 atoms, 240 k-points, bands at 38 k-points, spin-polarised): 19 s on 16 vCPUs (AMD EPYC).", "PBEsol+U single point with band energies (14 atoms, 240 k-points, bands at 13 k-points, spin-polarised): 39 s on 4 vCPUs (AMD EPYC).", "PBEsol+U DFPT permittivity and Born charges with their ground state (14 atoms, 100 k-points, 144-point k-mesh for the field's response in a reduced basis, spin-polarised): 2.3 min on 16 vCPUs (AMD EPYC).", "phono3py, harmonic phonons, after a fit of force constants to given forces (14 atoms, 567 q-points): 44 s on 16 vCPUs (Intel Xeon).", "phono3py, phonon Boltzmann transport by relaxation times with three-phonon scattering, after a fit of force constants to given forces (14 atoms, 567 q-points): 2.1 min on 16 vCPUs (AMD EPYC).", "Together these used 22 vCPU-hours."]}}